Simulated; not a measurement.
{"formula": "K4Nb6O17", "space_group": "Pnma", "property": "the gap, split-off energies, and Rashba and valley splittings of an insulator", "method": {"name": "a study of the band edges with spin–orbit coupling, starting from the crystal as relaxed in r²SCAN", "program": "dft", "settings": {"functional": "r2SCAN"}, "run_in": "r²SCAN with spin–orbit coupling", "as_run": ["The DFT code calculated the crystal again in r²SCAN with spin–orbit coupling, self-consistently and with no atom moved."], "in_general": "The DFT code finds the band edges self-consistently with spin–orbit coupling, on the ground state's structure. A Rashba or other linear coefficient is half the slope at which the spins' branches part, from where time reversal joins them. In r²SCAN, split-off energies lie typically 5% under the measurements in Carrier and Wei (arXiv:cond-mat/0403409). One giant Rashba splitting matches Sakano's photoemission (arXiv:1205.3005). The gaps are too narrow. The DFT code gives the levels and spins. Our own scripts take their differences and slopes, and take the crystal field out of a split-off energy by Hopfield's model."}, "notes": ["The DFT code calculated the crystal again in r²SCAN with spin–orbit coupling, self-consistently and with no atom moved.", "The crystal has an inversion, which with time reversal keeps every level twofold, so no band's spins are split."], "structure": {"cell": {"a": 33.088, "b": 7.829, "c": 6.496}, "sites": [["K", "4c", 0.0192, 0.25, 0.2214], ["K", "4c", 0.084, 0.25, 0.6629], ["K", "4c", 0.2174, 0.25, 0.3479], ["K", "4c", 0.281, 0.25, 0.8466], ["Nb", "4c", 0.4051, 0.25, 0.3574], ["Nb", "4c", 0.4514, 0.25, 0.8143], ["Nb", "8d", 0.1259, 0.0069, 0.2341], ["Nb", "8d", 0.1748, 0.0025, 0.7907], ["O", "4c", 0.0036, 0.25, 0.6286], ["O", "4c", 0.1199, 0.25, 0.211], ["O", "4c", 0.1694, 0.25, 0.7727], ["O", "4c", 0.3424, 0.25, 0.2813], ["O", "4c", 0.3805, 0.25, 0.6946], ["O", "4c", 0.4296, 0.25, 0.1056], ["O", "4c", 0.4545, 0.25, 0.5107], ["O", "8d", 0.068, 0.5118, 0.3057], ["O", "8d", 0.1087, 0.5125, 0.9091], ["O", "8d", 0.1488, 0.0033, 0.4937], ["O", "8d", 0.1793, 0.5018, 0.0889], ["O", "8d", 0.2255, 0.5238, 0.707]], "relaxed_in": "r²SCAN", "starting_structure": "a measured one from the Crystallography Open Database"}, "values": {"band_gap_with_spin–orbit_coupling_in_r²SCAN_in_eV": 3.31, "split-off_energy_of_the_valence_edge_in_r²SCAN_in_eV": null, "spin_splitting_at_the_valence_edge_in_r²SCAN_in_meV": 0, "linear_coefficient_of_the_valence_edge's_spin_splitting_in_r²SCAN_in_eV_Å": 0, "share_of_Rashba's_pattern_in_the_valence_edge's_spins_in_r²SCAN_in_%": 0, "share_of_the_valence_edge's_spins_on_one_axis_in_r²SCAN_in_%": null, "overall_share_of_the_valence_edge's_spins_on_one_axis_in_r²SCAN_in_%": null, "split-off_energy_of_the_conduction_edge_in_r²SCAN_in_eV": null, "spin_splitting_at_the_conduction_edge_in_r²SCAN_in_meV": 0, "linear_coefficient_of_the_conduction_edge's_spin_splitting_in_r²SCAN_in_eV_Å": 0, "share_of_Rashba's_pattern_in_the_conduction_edge's_spins_in_r²SCAN_in_%": 0, "share_of_the_conduction_edge's_spins_on_one_axis_in_r²SCAN_in_%": null, "overall_share_of_the_conduction_edge's_spins_on_one_axis_in_r²SCAN_in_%": null, "valley_splitting_of_the_valence_edge_in_r²SCAN_in_meV": 0}, "notes_on_the_results": {"notes": ["Band gap with the coupling: 3.31 eV, indirect, from a point near k = (0.5, 0, 0.25) to Γ, against 3.31 eV without it. At the conduction edge's k-point the direct gap is only 7.4 meV wider. Here k is in the reciprocal axes of the conventional cell.", "Without the coupling, neither edge is a threefold level that lies clear of the other bands, so no split-off energy is given."]}, "run_times": {"this_calculation": ["r²SCAN+SOC single point with band energies (108 atoms, 12 k-points, with a search for the band edges over many further k-points): 13 min on 16 vCPUs (Intel Xeon)."]}}